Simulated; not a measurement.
{"material": "Pnma HfSi(210) on Pm-3m LiTl(100)", "family": "joints between two conductors", "design": {"substrate": "LiTl", "film": "HfSi", "fit": 1}, "method": "One abrupt interface between two stoichiometric slabs in vacuum, at 0 K, with the film strained to the substrate. Indices are on the axes of each space group's standard setting. Each crystal was relaxed beforehand in r²SCAN+rVV10 in VASP. The learned potential PET-MAD ranked its faces and endings, and with D3 chose the arrangement, and but for magnetic metals and some other magnets set the film's thinning and inner displacements and each slab's far face, which DFT holds as they are. r²SCAN+rVV10 in our DFT code (PAW, 480 eV, dipole correction) relaxed up to 6 Å on each side of the interface, and the same atoms of each slab alone, for up to three pairs of endings. The values are those of the pair with the highest work of separation less the cost of its two cuts, which is the potential's less what the bare slabs gain in DFT.", "check_against_measurements": {"summary": "The works were compared with published values for 30 pairs. The 6 pairs of solid elements, whose values rest on estimated surface energies, were 0.27 J/m² off (root mean square), but the 24 of a metal on a carbide, nitride or boride, mostly measured as liquid drops and then raised by 28% (the median by which the solid metals' calculated surface energies exceed their liquids' measured surface tensions), were 1.3 J/m² too high on average, and their differences hardly beat predicting none (1.15 against 1.26 J/m²). The work functions of 41 faces, nearly all of elements, were 0.31 eV off, and 0.11 eV too low on average. Works between other compounds, and the distance, are unchecked. About a fifth of the library was added after this comparison: most of its magnets, ordered alloys and semimetals, every crystal of over 24 atoms, and those with Pr, Nd or a noble gas.", "properties": {"work of separation": {"bar": "missed, with an error in a change of 1.18 J/m², against a bar of 0.45 and 1.44 for predicting no change", "least_change_taken_as_resolved": "1.45 J/m²"}, "contact potential": {"bar": "missed, with an error in a change of 0.41 eV, against a bar of 0.30 and 0.82 for predicting no change", "least_change_taken_as_resolved": "0.45 eV"}}}, "warnings": ["Nothing tests how far the two crystals would react in time, or whether this interface could be grown. Other faces, endings or oxygen contents can give very different values."], "substrate": {"formula": "LiTl", "space_group": "Pm-3m", "lattice_lengths_A": [3.43, 3.43, 3.43], "face": "(100)", "cells_in_the_ending": 1, "outer_planes_before_relaxing": "Tl, Li at 1.7 Å", "on_the_relaxed_bare_face": "each element's outermost atom lies at a depth of 0.0 Å for Tl and 1.9 Å for Li", "bare_work_function_eV": 3.84}, "film": {"formula": "HfSi", "space_group": "Pnma", "lattice_lengths_A": [6.853, 3.761, 5.218], "face": "(210)", "cells_in_the_ending": 1, "outer_planes_before_relaxing": "Hf₂Si₂, Hf₂Si₂ at 0.8 Å, Hf₂Si₂ at 2.6 Å", "on_the_relaxed_bare_face": "each element's outermost atom lies at a depth of 0.0 Å for Si and 0.4 Å for Hf", "note": "The lattice lengths are the unstrained crystal's, and the bare levels the strained film's.", "bare_work_function_eV": 4.18}, "fit": "2 cells of HfSi(210) on 9 of LiTl(100), with [001] along [010], in 105.9 Å² and 152 atoms; the film is strained by +1.1% and −1.4% in the plane and +0.4% along its normal", "values": {"work_of_separation_J_per_m2": 1.41, "shortest_distance_across_A": 2.65, "contact_potential_eV": 0.35}, "standard_errors": {"work_of_separation_J_per_m2": 0.06, "contact_potential_eV": 0.53, "shortest_distance_across_A": 0.14}, "definitions": {"work_of_separation_J_per_m2": "The energy to part the interface into two relaxed slabs, with the film still strained.", "shortest_distance_across_A": "The shortest distance between an atom of the substrate and one of the film.", "contact_potential_eV": "The film's work function less the substrate's, on the bare faces that join.", "standard_errors": "Rough allowances for tied endings, a field in a slab, charge in r²SCAN's bands or a semimetal's gap on the k-mesh. They aren't statistical, and leave out the method's own error."}, "search": ["the learned potential PET-MAD, with D3's dispersion, relaxed 32 placings of 2 pairs of endings, and has a work of separation of 1.58 J/m² for this one", "LiTl ends, before relaxing and in one cell of its face, in Tl, Li at 1.7 Å", "HfSi ends, before relaxing and in one cell of its face, in Hf₂Si₂, Hf₂Si₂ at 0.8 Å, Hf₂Si₂ at 2.6 Å"], "other_endings": ["in the same DFT with LiTl ending in Li, Tl at 1.7 Å, which ranks 0.12 J/m² behind: contact potential +1.40 eV and work of separation 1.29 J/m², with a bare work function of 2.78 eV for LiTl and Si–Li nearest across (its joined cell's furthest atom, of Li, moved 1.64 Å; less sure, for a rearranged joined cell)", "another pair of endings ties with the first, in this ranking or in the potential's alone, so its values could have come first"], "bonding": "shortest distance across 2.65 Å (Si–Tl, the film's atom first); contacts within 1.17 times their covalent radii and 0.7 Å of both atoms' shortest: Si–Tl 4.7 per nm² at 2.65–2.97 Å, Hf–Tl 12.3 per nm² at 2.94–3.60 Å", "structure": {"cell_A": [[10.289, 0.0, 0.0], [0.0, 10.289, 0.0], [0.0, 0.0, 38.4]], "symbols": "Li Tl Li Tl Li Tl Li Tl Li Tl Li Tl Li Tl Li Tl Li Tl Li Tl Li Tl Li Tl Li Tl Li Tl Li Tl Li Tl Li Tl Li Tl Li Tl Li Tl Li Tl Li Tl Li Tl Li Tl Li Tl Li Tl Li Tl Li Tl Li Tl Li Tl Li Tl Li Tl Li Tl Li Tl Li Tl Li Tl Si Si Hf Hf Hf Hf Si Si Si Si Hf Hf Hf Hf Si Si Si Si Hf Hf Hf Hf Si Si Si Si Hf Hf Hf Hf Si Si Si Si Hf Hf Hf Hf Si Si Si Si Hf Hf Hf Hf Si Si Si Si Hf Hf Hf Hf Si Si Si Si Hf Hf Hf Hf Si Si Si Si Hf Hf Hf Hf Si Si Si Si Hf Hf Hf Hf Si Si", "substrate_atoms": 72, "positions_from_the_learned_potential_A": [[10.28, 10.29, 6.63], [1.71, 1.71, 8.1], [10.29, 0.0, 9.81], [1.71, 1.71, 11.47], [0.0, 0.0, 13.19], [1.69, 1.72, 14.83], [10.24, 0.07, 16.43], [1.71, 1.7, 18.11], [10.28, 3.43, 6.63], [1.71, 5.14, 8.1], [10.29, 3.43, 9.81], [1.71, 5.14, 11.47], [0.0, 3.43, 13.19], [1.75, 5.14, 14.84], [10.25, 3.5, 16.58], [1.91, 5.0, 18.21], [10.28, 6.86, 6.63], [1.71, 8.57, 8.1], [10.29, 6.86, 9.81], [1.71, 8.57, 11.47], [0.0, 6.86, 13.19], [1.75, 8.56, 14.91], [0.03, 6.81, 16.51], [1.49, 8.68, 18.2], [3.42, 10.29, 6.63], [5.14, 1.71, 8.1], [3.43, 0.0, 9.81], [5.14, 1.71, 11.47], [3.43, 0.0, 13.19], [5.19, 1.69, 14.88], [3.46, 10.28, 16.54], [5.0, 1.43, 18.48], [3.42, 3.43, 6.63], [5.14, 5.14, 8.1], [3.43, 3.43, 9.81], [5.14, 5.14, 11.47], [3.43, 3.43, 13.19], [5.18, 5.14, 14.91], [3.51, 3.32, 16.44], [5.01, 4.8, 18.35], [3.42, 6.86, 6.63], [5.14, 8.57, 8.1], [3.43, 6.86, 9.81], [5.14, 8.57, 11.47], [3.43, 6.86, 13.19], [5.16, 8.56, 14.9], [3.5, 6.89, 16.68], [5.03, 8.4, 18.62], [6.85, 10.29, 6.63], [8.57, 1.71, 8.1], [6.86, 0.0, 9.81], [8.57, 1.71, 11.47], [6.86, 0.0, 13.19], [8.54, 1.75, 14.86], [6.84, 0.04, 16.57], [8.72, 2.07, 18.54], [6.85, 3.43, 6.63], [8.57, 5.14, 8.1], [6.86, 3.43, 9.81], [8.57, 5.14, 11.47], [6.86, 3.43, 13.19], [8.5, 5.16, 14.99], [6.88, 3.37, 16.75], [8.59, 5.55, 18.54], [6.85, 6.86, 6.63], [8.57, 8.57, 8.1], [6.86, 6.86, 9.81], [8.57, 8.57, 11.47], [6.86, 6.86, 13.19], [8.54, 8.55, 14.93], [6.73, 6.91, 16.76], [8.64, 8.9, 18.28], [8.85, 2.99, 31.76], [9.94, 8.13, 31.77], [10.04, 0.5, 31.36], [8.73, 5.65, 31.36], [6.19, 3.59, 30.88], [7.44, 8.73, 30.88], [7.43, 1.18, 31.0], [6.2, 6.33, 31.0], [8.77, 0.22, 29.08], [10.0, 5.36, 29.08], [10.03, 8.07, 28.96], [8.75, 2.93, 28.96], [6.16, 0.88, 28.44], [7.47, 6.02, 28.44], [7.38, 8.73, 28.24], [6.26, 3.59, 28.24], [8.79, 7.77, 26.57], [9.99, 2.63, 26.56], [10.04, 5.34, 26.4], [8.74, 0.2, 26.41], [6.17, 8.4, 25.89], [7.47, 3.26, 25.9], [7.42, 5.98, 25.73], [6.22, 0.83, 25.73], [8.82, 5.01, 24.07], [9.96, 10.16, 24.03], [10.04, 2.58, 23.87], [8.74, 7.72, 23.87], [6.17, 5.67, 23.36], [7.46, 0.53, 23.33], [7.41, 3.24, 23.22], [6.22, 8.39, 23.21], [8.79, 2.27, 21.45], [9.99, 7.43, 21.38], [10.02, 10.13, 21.34], [8.78, 4.97, 21.47], [6.18, 2.94, 20.87], [7.47, 8.08, 20.89], [7.37, 0.46, 20.56], [6.31, 5.64, 20.62], [3.7, 2.99, 31.76], [4.79, 8.13, 31.77], [4.9, 0.5, 31.36], [3.59, 5.65, 31.36], [1.05, 3.59, 30.88], [2.3, 8.73, 30.88], [2.29, 1.18, 31.0], [1.06, 6.33, 31.0], [3.63, 0.22, 29.08], [4.86, 5.36, 29.08], [4.88, 8.07, 28.96], [3.6, 2.93, 28.96], [1.01, 0.88, 28.44], [2.33, 6.02, 28.44], [2.23, 8.73, 28.24], [1.11, 3.59, 28.24], [3.64, 7.77, 26.57], [4.85, 2.63, 26.56], [4.89, 5.34, 26.4], [3.6, 0.2, 26.41], [1.02, 8.4, 25.89], [2.32, 3.26, 25.9], [2.27, 5.98, 25.73], [1.07, 0.83, 25.73], [3.67, 5.01, 24.04], [4.81, 10.16, 24.04], [4.89, 2.58, 23.86], [3.59, 7.74, 23.87], [1.03, 5.68, 23.38], [2.31, 0.54, 23.33], [2.27, 3.25, 23.2], [1.06, 8.39, 23.21], [3.64, 2.29, 21.37], [4.85, 7.4, 21.43], [4.88, 10.14, 21.38], [3.62, 4.99, 21.37], [1.01, 2.92, 20.86], [2.35, 8.05, 20.92], [2.26, 0.43, 20.57], [1.08, 5.61, 20.67]], "relaxed_positions_A": [[10.28, 10.29, 6.63], [1.71, 1.71, 8.1], [10.29, 0.0, 9.81], [1.71, 1.71, 11.47], [0.0, 0.0, 13.19], [1.68, 1.75, 14.84], [10.21, 0.06, 16.49], [1.59, 1.71, 18.21], [10.28, 3.43, 6.63], [1.71, 5.14, 8.1], [10.29, 3.43, 9.81], [1.71, 5.14, 11.47], [0.0, 3.43, 13.19], [1.73, 5.16, 14.87], [10.22, 3.56, 16.7], [1.99, 5.0, 18.34], [10.28, 6.86, 6.63], [1.71, 8.57, 8.1], [10.29, 6.86, 9.81], [1.71, 8.57, 11.47], [0.0, 6.86, 13.19], [1.74, 8.56, 14.87], [0.02, 6.84, 16.59], [1.41, 8.71, 18.33], [3.42, 10.29, 6.63], [5.14, 1.71, 8.1], [3.43, 0.0, 9.81], [5.14, 1.71, 11.47], [3.43, 0.0, 13.19], [5.17, 1.71, 14.83], [3.43, 10.3, 16.63], [4.96, 1.49, 18.6], [3.42, 3.43, 6.63], [5.14, 5.14, 8.1], [3.43, 3.43, 9.81], [5.14, 5.14, 11.47], [3.43, 3.43, 13.19], [5.16, 5.15, 14.89], [3.51, 3.31, 16.56], [5.05, 4.86, 18.43], [3.42, 6.86, 6.63], [5.14, 8.57, 8.1], [3.43, 6.86, 9.81], [5.14, 8.57, 11.47], [3.43, 6.86, 13.19], [5.12, 8.58, 14.87], [3.5, 6.91, 16.8], [5.04, 8.48, 18.68], [6.85, 10.29, 6.63], [8.57, 1.71, 8.1], [6.86, 0.0, 9.81], [8.57, 1.71, 11.47], [6.86, 0.0, 13.19], [8.55, 1.77, 14.82], [6.81, 0.06, 16.59], [8.68, 2.01, 18.57], [6.85, 3.43, 6.63], [8.57, 5.14, 8.1], [6.86, 3.43, 9.81], [8.57, 5.14, 11.47], [6.86, 3.43, 13.19], [8.53, 5.18, 14.9], [6.87, 3.42, 16.8], [8.66, 5.58, 18.63], [6.85, 6.86, 6.63], [8.57, 8.57, 8.1], [6.86, 6.86, 9.81], [8.57, 8.57, 11.47], [6.86, 6.86, 13.19], [8.52, 8.56, 14.89], [6.72, 6.92, 16.84], [8.6, 8.94, 18.35], [8.88, 3.0, 31.86], [9.97, 8.15, 31.87], [10.08, 0.52, 31.46], [8.76, 5.66, 31.46], [6.22, 3.61, 30.98], [7.48, 8.75, 30.98], [7.46, 1.2, 31.1], [6.24, 6.34, 31.11], [8.81, 0.23, 29.19], [10.04, 5.37, 29.18], [10.06, 8.09, 29.06], [8.78, 2.94, 29.06], [6.19, 0.89, 28.54], [7.5, 6.03, 28.54], [7.41, 8.75, 28.34], [6.29, 3.6, 28.35], [8.82, 7.78, 26.67], [10.02, 2.64, 26.67], [10.07, 5.36, 26.51], [8.77, 0.21, 26.51], [6.2, 8.42, 26.0], [7.5, 3.27, 26.0], [7.45, 5.99, 25.84], [6.25, 0.84, 25.84], [8.86, 4.99, 24.16], [9.98, 10.15, 24.12], [10.07, 2.57, 23.97], [8.77, 7.71, 23.97], [6.21, 5.64, 23.46], [7.48, 0.5, 23.43], [7.44, 3.21, 23.31], [6.25, 8.36, 23.29], [8.82, 2.21, 21.52], [10.02, 7.37, 21.46], [10.05, 10.06, 21.45], [8.8, 4.92, 21.54], [6.22, 2.9, 20.98], [7.49, 8.01, 20.98], [7.4, 0.41, 20.66], [6.34, 5.57, 20.71], [3.73, 3.0, 31.86], [4.82, 8.15, 31.87], [4.93, 0.52, 31.46], [3.62, 5.66, 31.46], [1.08, 3.61, 30.98], [2.33, 8.75, 30.98], [2.32, 1.2, 31.1], [1.09, 6.34, 31.11], [3.66, 0.23, 29.19], [4.89, 5.37, 29.18], [4.92, 8.09, 29.06], [3.64, 2.94, 29.06], [1.05, 0.89, 28.54], [2.36, 6.03, 28.54], [2.26, 8.75, 28.34], [1.14, 3.6, 28.35], [3.68, 7.78, 26.67], [4.88, 2.64, 26.67], [4.92, 5.36, 26.51], [3.63, 0.21, 26.51], [1.06, 8.42, 26.0], [2.35, 3.27, 26.0], [2.3, 5.99, 25.84], [1.1, 0.84, 25.84], [3.72, 5.0, 24.14], [4.83, 10.15, 24.13], [4.92, 2.57, 23.96], [3.62, 7.73, 23.97], [1.07, 5.64, 23.48], [2.33, 0.5, 23.43], [2.3, 3.21, 23.3], [1.09, 8.35, 23.3], [3.67, 2.24, 21.46], [4.88, 7.34, 21.5], [4.9, 10.09, 21.47], [3.64, 4.93, 21.48], [1.04, 2.87, 20.97], [2.38, 8.0, 21.01], [2.29, 0.4, 20.65], [1.1, 5.55, 20.77]], "largest_force_eV_per_A": 0.039}, "run_times": ["structure search with the learned potential PET-MAD and D3 (152 atoms): 161 s on 16 vCPUs (AMD EPYC).", "r²SCAN+rVV10 relaxation of a slab in our DFT code, 5 runs (72 to 152 atoms): 80 to 689 s each on 16 vCPUs (Intel Xeon).", "r²SCAN+rVV10 single point of a slab in our DFT code, 5 runs (72 to 152 atoms): 54 to 953 s each on 16 vCPUs (Intel Xeon)."]}